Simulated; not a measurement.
{"formula": "C14H11Cl2N", "space_group": "P2_1", "property": "band gap", "method": {"name": "HSE06, without phonons or spin–orbit coupling, but for the values that name the coupling", "program": "dft", "known_error": ""}, "notes": ["Coordinates of k are in the reciprocal axes of the conventional cell."], "values": {"band_gap_eV": 3.06, "gap_type": "direct", "valence_top_at": "zone-boundary point k = (0.5, 0.5, −0.5)", "conduction_bottom_at": "zone-boundary point k = (0.5, 0.5, −0.5)", "least_direct_gap_eV": 3.06, "band_gap_with_spin_orbit_eV": 3.06}, "structure": {"cell": {"a": 9.984, "b": 4.656, "c": 12.555, "beta": 97.47}, "sites": [["C", "2a", 0.0137, 0, 0.248], ["C", "2a", 0.0864, 0.7108, 0.7951], ["C", "2a", 0.1006, 0.7975, 0.903], ["C", "2a", 0.1784, 0.6556, 0.2377], ["C", "2a", 0.1751, 0.5367, 0.3401], ["C", "2a", 0.1717, 0.8425, 0.7292], ["C", "2a", 0.1946, 1.0008, 0.9435], ["C", "2a", 0.2722, 0.3407, 0.3823], ["C", "2a", 0.279, 0.5611, 0.1785], ["C", "2a", 0.2693, 0.0416, 0.768], ["C", "2a", 0.2798, 0.1174, 0.8756], ["C", "2a", 0.3759, 0.3649, 0.2213], ["C", "2a", 0.3754, 0.2529, 0.3243], ["C", "2a", 0.4798, 0.0407, 0.3704], ["H", "2a", 0.0247, 0.9735, 0.3351], ["H", "2a", 0.0348, 0.7022, 0.9556], ["H", "2a", 0.0937, 0.59, 0.3859], ["H", "2a", 0.202, 0.0663, 0.0269], ["H", "2a", 0.267, 0.2507, 0.4615], ["H", "2a", 0.2816, 0.6462, 0.0985], ["H", "2a", 0.3357, 0.1336, 0.7156], ["H", "2a", 0.4537, 0.2977, 0.1738], ["H", "2a", 0.4383, 0.8228, 0.3665], ["H", "2a", 0.4335, 0.5435, 0.6742], ["H", "2a", 0.5157, 0.0873, 0.4546], ["N", "2a", 0.0856, 0.8575, 0.189], ["Cl", "2a", 0.1608, 0.7593, 0.593], ["Cl", "2a", 0.4024, 0.3632, 0.9253]], "relaxed_in": "r²SCAN+rVV10", "starting_structure": "a measured one from the Crystallography Open Database"}, "ground_state": {"method": "r²SCAN+rVV10", "program": "dft", "energy_above_hull_meV_per_atom": 238, "band_gap_eV": 2.4, "magnetic_order": "none"}, "notes_on_the_results": {"notes": ["Spin–orbit coupling doesn't change the gap in r²SCAN on this structure, and so is taken not to change HSE06's.", "The remaining notes are on the crystal's structure and ground state.", "Its volume ends 7% smaller than in the measured structure from which it began. The calculation leaves out thermal and zero-point expansion."]}, "run_times": {"this_property": ["HSE06 single point with band energies (56 atoms, 18 k-points, bands at 6 k-points): 30 s on 32 vCPUs (AMD EPYC).", "r²SCAN single point, 2 runs (56 atoms): 8 s (16 k-points) and 21 s (72 k-points) on 16 vCPUs (AMD EPYC).", "r²SCAN single point with band energies, 2 runs (56 atoms, 16 k-points): 9 s (bands at 21 k-points) and 27 s (bands at 61 k-points) on 16 vCPUs (AMD EPYC).", "r²SCAN+SOC single point with band energies (56 atoms, 16 k-points, with a search for the band edges over many further k-points): 83 s on 16 vCPUs (AMD EPYC).", "Together these used 55 vCPU-minutes.", "Of these, the runs added for a study of the band edges with spin–orbit coupling (methods run: r²SCAN, r²SCAN+SOC) used 39 vCPU-minutes.", "A calculation may also rest on runs that weren't added for it."]}}